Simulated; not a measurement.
{"formula": "BaPdSi", "space_group": "P2_13", "property": "phonon spectrum", "method": {"name": "harmonic phonons by finite displacements in r²SCAN", "program": "The DFT code for the forces and phonopy 4.13 for the interpolation, with our own scripts for the force constants and sums", "known_error": "In our tests on crystals that r²SCAN makes metals without moments, the entropy at 298 K was typically 2% from the measured one and at worst 13% too low (13 crystals), the highest optical frequency at Γ, without any longitudinal shift, typically 4% and at worst 14% (14), and the zone's boundary wasn't tested."}, "notes": ["The force constants are from frozen waves at 4 distinct wavevectors, on a superlattice that is at least 13 Å across.", "The electrons are smeared by 0.15 eV, which weakens any anomaly that comes from the Fermi surface.", "The sums over the modes are given whether or not the crystal survives to each temperature, and leave out anharmonicity, thermal expansion and the electrons' part.", "The k-points can move a metal's low modes far: in our tests a denser mesh raised one by half in one metal, and made a large imaginary one real in another.", "An instability that the Fermi surface causes between the calculated wavevectors could be missed, as could a weak one to a uniform strain.", "The Debye temperature is that of a Debye spectrum with the same mean frequency, and can lie far from the usual one, which rests on the sound waves.", "The dispersion's lines are in the reciprocal axes of the conventional cell, and run from Γ up to the wave that doubles the primitive cell. A point with * is interpolated, which is least sure for the lowest branches, and can make a real mode imaginary."], "caution": "The crystal's structure or ground state is in some doubt; see the notes after the results.", "structure": {"cell": {"a": 6.702}, "sites": [["Ba", "4a", 0.1132, 0.1132, 0.1132], ["Pd", "4a", 0.845, 0.845, 0.845], ["Si", "4a", 0.4047, 0.4047, 0.4047]], "relaxed_in": "r²SCAN", "starting_structure": "a calculated one from the Materials Project"}, "values": {"has_imaginary_modes": false, "highest_frequency_cm-1": 321, "optical_frequencies_at_gamma_cm-1": [69, 69, 79, 85, 85, 85, 92, 92, 92, 92, 92, 97, 97, 97, 107, 123, 123, 123, 142, 142, 142, 192, 213, 213, 213, 308, 308, 313, 313, 313, 317, 317, 317], "frequencies_at_zone_boundary_cm-1": {"X": [51, 51, 53, 53, 76, 76, 78, 78, 85, 85, 87, 87, 91, 91, 101, 101, 105, 105, 118, 118, 131, 131, 150, 150, 203, 203, 223, 223, 311, 311, 312, 312, 317, 317, 320, 320], "M": [60, 60, 61, 61, 69, 69, 71, 71, 83, 83, 87, 87, 90, 90, 95, 95, 118, 118, 123, 123, 129, 129, 144, 144, 205, 205, 224, 224, 311, 311, 312, 312, 316, 316, 321, 321], "R": [65, 65, 65, 65, 73, 73, 73, 73, 82, 82, 82, 82, 85, 85, 85, 85, 118, 118, 118, 118, 142, 142, 142, 142, 215, 215, 215, 215, 310, 310, 310, 310, 320, 320, 320, 320]}, "dispersion_cm-1": {"(ζ, 0, 0)": {"ζ = 0": [0, 0, 0, 69, 69, 79, 85, 85, 85, 92, 92, 92, 92, 92, 97, 97, 97, 107, 123, 123, 123, 142, 142, 142, 192, 213, 213, 213, 308, 308, 313, 313, 313, 317, 317, 317], "ζ = 1/4*": [28, 28, 47, 66, 72, 75, 80, 81, 84, 85, 87, 91, 93, 95, 98, 98, 100, 111, 117, 126, 127, 133, 145, 149, 196, 207, 217, 221, 309, 309, 312, 312, 314, 317, 318, 319], "ζ = 1/2": [51, 51, 53, 53, 76, 76, 78, 78, 85, 85, 87, 87, 91, 91, 101, 101, 105, 105, 118, 118, 131, 131, 150, 150, 203, 203, 223, 223, 311, 311, 312, 312, 317, 317, 320, 320]}, "(ζ, ζ, 0)": {"ζ = 0": [0, 0, 0, 69, 69, 79, 85, 85, 85, 92, 92, 92, 92, 92, 97, 97, 97, 107, 123, 123, 123, 142, 142, 142, 192, 213, 213, 213, 308, 308, 313, 313, 313, 317, 317, 317], "ζ = 1/4*": [34, 39, 65, 66, 72, 72, 77, 79, 80, 83, 86, 89, 92, 94, 97, 98, 102, 114, 118, 126, 128, 131, 144, 150, 199, 206, 220, 223, 309, 310, 312, 312, 315, 317, 319, 320], "ζ = 1/2": [60, 60, 61, 61, 69, 69, 71, 71, 83, 83, 87, 87, 90, 90, 95, 95, 118, 118, 123, 123, 129, 129, 144, 144, 205, 205, 224, 224, 311, 311, 312, 312, 316, 316, 321, 321]}, "(ζ, ζ, ζ)": {"ζ = 0": [0, 0, 0, 69, 69, 79, 85, 85, 85, 92, 92, 92, 92, 92, 97, 97, 97, 107, 123, 123, 123, 142, 142, 142, 192, 213, 213, 213, 308, 308, 313, 313, 313, 317, 317, 317], "ζ = 1/4*": [42, 44, 68, 69, 72, 74, 76, 77, 80, 81, 83, 87, 91, 93, 96, 97, 101, 117, 118, 126, 128, 134, 143, 149, 201, 207, 221, 224, 310, 310, 312, 312, 316, 317, 320, 320], "ζ = 1/2": [65, 65, 65, 65, 73, 73, 73, 73, 82, 82, 82, 82, 85, 85, 85, 85, 118, 118, 118, 118, 142, 142, 142, 142, 215, 215, 215, 215, 310, 310, 310, 310, 320, 320, 320, 320]}}, "density_of_states": {"bin_width_cm-1": 20, "percent_of_modes": [0, 1, 5, 16, 22, 7, 10, 6, 0, 1, 6, 5, 0, 0, 0, 19, 4]}, "mean_frequency_cm-1": 156, "mean_frequency_by_element_cm-1": {"Ba": 83, "Pd": 123, "Si": 262}, "debye_temperature_of_the_mean_frequency_K": 299, "widest_gap_cm-1": 83, "branch_groups": [{"branches": 24, "range_cm-1": [0, 150], "kinetic_energy_percent": {"Ba": 49, "Pd": 46}}, {"branches": 4, "range_cm-1": [192, 225], "kinetic_energy_percent": {"Si": 93}}, {"branches": 8, "range_cm-1": [308, 321], "kinetic_energy_percent": {"Si": 89, "Pd": 11}}], "zero_point_energy_meV_per_atom": 29.0, "vibrational_free_energy_meV_per_atom": {"50 K": 28, "100 K": 23, "200 K": 0, "298 K": -34, "600 K": -180, "1000 K": -433}, "vibrational_entropy_J_per_K_mol_atoms": {"50 K": 5.4, "100 K": 14.7, "200 K": 28.3, "298 K": 37.4, "600 K": 54.3, "1000 K": 66.9}, "isochoric_heat_capacity_J_per_K_mol_atoms": {"50 K": 9.8, "100 K": 16.8, "200 K": 21.9, "298 K": 23.5, "600 K": 24.6, "1000 K": 24.8}, "isochoric_specific_heat_at_298_K_J_per_g_K": 0.259, "mean_on_site_force_constant_N_per_m": {"Ba": 61, "Pd": 119, "Si": 122}, "rms_displacement_along_one_axis_at_298_K_Å": {"Ba": 0.101, "Pd": 0.093, "Si": 0.096}, "rms_displacement_along_one_axis_at_0_K_Å": {"Ba": 0.04, "Pd": 0.04, "Si": 0.053}}, "ground_state": {"method": "r²SCAN", "program": "dft", "energy_above_hull_meV_per_atom": 0, "magnetic_order": "none"}, "notes_on_the_results": {"notes": ["The zone's boundary is listed only where a wave doubles the cell. The softest mode there has 57% of its kinetic energy on Ba and 35% on Pd, and moves the atoms mostly across the wavevector. Ba moves furthest.", "The remaining notes are on the crystal's structure and ground state.", "Learned potentials relaxed some other structures of this formula and put them higher, and DFT didn't calculate them, so one may still be lower."]}, "run_times": {"this_property": ["r²SCAN single point (12 atoms, 432 k-points): 35 s on 4 vCPUs (AMD EPYC).", "r²SCAN single point, 27 runs: from 38 s (12 atoms, 432 k-points) to 1.9 min (24 atoms, 216 k-points) on 16 vCPUs (AMD EPYC), summing to 35 min.", "phonopy, phonon spectrum and thermal properties from given force constants (12 atoms): 2 s on 4 vCPUs (AMD EPYC).", "phonopy, phonon density of states from given force constants (12 atoms): 2 s on 4 vCPUs (AMD EPYC).", "phonopy, phonon dispersion from given force constants (12 atoms): 2 s on 4 vCPUs (AMD EPYC).", "Together these used 9.4 vCPU-hours."]}}